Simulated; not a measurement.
{"material": "Cmcm Pd₃S(111) on P6/mmm YCu₅(10-10)", "family": "joints between two conductors", "design": {"substrate": "YCu5", "film": "Pd3S", "fit": 1}, "method": "One abrupt interface between two stoichiometric slabs in vacuum, at 0 K, with the film strained to the substrate. Indices are on the axes of each space group's standard setting. Each crystal was relaxed beforehand in r²SCAN+rVV10 in VASP. The learned potential PET-MAD ranked its faces and endings, and with D3 chose the arrangement, and but for magnetic metals and some other magnets set the film's thinning and inner displacements and each slab's far face, which DFT holds as they are. r²SCAN+rVV10 in our DFT code (PAW, 480 eV, dipole correction) relaxed up to 6 Å on each side of the interface, and the same atoms of each slab alone, for up to three pairs of endings. The values are those of the pair with the highest work of separation less the cost of its two cuts, which is the potential's less what the bare slabs gain in DFT.", "check_against_measurements": {"summary": "The works were compared with published values for 30 pairs. The 6 pairs of solid elements, whose values rest on estimated surface energies, were 0.27 J/m² off (root mean square), but the 24 of a metal on a carbide, nitride or boride, mostly measured as liquid drops and then raised by 28% (the median by which the solid metals' calculated surface energies exceed their liquids' measured surface tensions), were 1.3 J/m² too high on average, and their differences hardly beat predicting none (1.15 against 1.26 J/m²). The work functions of 41 faces, nearly all of elements, were 0.31 eV off, and 0.11 eV too low on average. Works between other compounds, and the distance, are unchecked. About a fifth of the library was added after this comparison: most of its magnets, ordered alloys and semimetals, every crystal of over 24 atoms, and those with Pr, Nd or a noble gas.", "properties": {"work of separation": {"bar": "missed, with an error in a change of 1.18 J/m², against a bar of 0.45 and 1.44 for predicting no change", "least_change_taken_as_resolved": "1.45 J/m²"}, "contact potential": {"bar": "missed, with an error in a change of 0.41 eV, against a bar of 0.30 and 0.82 for predicting no change", "least_change_taken_as_resolved": "0.45 eV"}}}, "warnings": ["Nothing tests how far the two crystals would react in time, or whether this interface could be grown. Other faces, endings or oxygen contents can give very different values."], "caution": "Some of these results are doubtful; see the notes after them.", "substrate": {"formula": "YCu5", "space_group": "P6/mmm", "lattice_lengths_A": [4.995, 4.995, 4.01], "face": "(10-10)", "cells_in_the_ending": 1, "outer_planes_before_relaxing": "YCu, Cu at 1.4 Å, Cu₂ at 2.2 Å, Cu at 2.9 Å", "on_the_relaxed_bare_face": "each element's outermost atom lies at a depth of 0.0 Å for Cu and 0.0 Å for Y", "bare_work_function_eV": 3.41}, "film": {"formula": "Pd3S", "space_group": "Cmcm", "lattice_lengths_A": [7.367, 5.358, 6.299], "face": "(111)", "cells_in_the_ending": 1, "outer_planes_before_relaxing": "Pd, Pd at 0.4 Å, Pd at 0.7 Å, Pd at 1.4 Å", "on_the_relaxed_bare_face": "each element's outermost atom lies at a depth of 0.0 Å for Pd and 0.8 Å for S", "note": "The lattice lengths are the unstrained crystal's, and the bare levels the strained film's.", "bare_work_function_eV": 4.65}, "fit": "3 cells of Pd₃S(111) on 5 of YCu₅(10-10), with [10-1] along [1-21-6], in 100.2 Å² and 186 atoms; the film is strained by +0.8% and −4.9% in the plane and +2.9% along its normal", "values": {"work_of_separation_J_per_m2": 3.88, "shortest_distance_across_A": 2.45, "contact_potential_eV": 1.24}, "standard_errors": {}, "definitions": {"work_of_separation_J_per_m2": "The energy to part the interface into two relaxed slabs, with the film still strained.", "shortest_distance_across_A": "The shortest distance between an atom of the substrate and one of the film.", "contact_potential_eV": "The film's work function less the substrate's, on the bare faces that join."}, "search": ["the learned potential PET-MAD, with D3's dispersion, relaxed 32 placings of 4 pairs of endings, and has a work of separation of 4.07 J/m² for this one", "YCu₅ ends, before relaxing and in one cell of its face, in YCu, Cu at 1.4 Å, Cu₂ at 2.2 Å, Cu at 2.9 Å", "Pd₃S ends, before relaxing and in one cell of its face, in Pd, Pd at 0.4 Å, Pd at 0.7 Å, Pd at 1.4 Å"], "other_endings": ["in the same DFT with Pd₃S ending in Pd, PdS at 0.6 Å, S at 1.0 Å, Pd at 1.5 Å, which ranks 0.62 J/m² behind: contact potential +1.59 eV and work of separation 3.26 J/m², with a bare work function of 5.00 eV for Pd₃S and S–Cu nearest across (its joined cell's furthest atom, of Pd, moved 2.37 Å; less sure, for a rearranged joined cell)", "in the same DFT with YCu₅ ending in Cu, Cu₂ at 0.7 Å, Cu at 1.4 Å, YCu at 2.9 Å, which ranks 0.63 J/m² behind: contact potential +0.29 eV and work of separation 3.25 J/m², with a bare work function of 4.36 eV for YCu₅ and Pd–Cu nearest across (its joined cell's furthest atom, of Pd, moved 2.76 Å; less sure, for a rearranged joined cell, a rearranged bare slab and the start of a reaction or of mixing)"], "bonding": "shortest distance across 2.45 Å (Pd–Cu, the film's atom first); contacts within 1.17 times their covalent radii and 0.7 Å of both atoms' shortest: Pd–Cu 21.0 per nm² at 2.45–2.93 Å, Pd–Y 23.0 per nm² at 2.68–3.40 Å, S–Y 3.0 per nm² at 2.96–3.06 Å", "structure": {"cell_A": [[-8.02, 4.995, 0.0], [-4.01, -9.99, 0.0], [0.0, 0.0, 40.32]], "symbols": "Cu Cu Cu Cu Y Cu Cu Cu Cu Cu Y Cu Cu Cu Cu Cu Y Cu Cu Cu Cu Cu Y Cu Cu Cu Cu Cu Y Cu Cu Cu Cu Cu Y Cu Cu Cu Cu Cu Y Cu Cu Cu Cu Cu Y Cu Cu Cu Cu Cu Y Cu Cu Cu Cu Cu Y Cu Cu Cu Cu Cu Y Cu Cu Cu Cu Cu Y Cu Cu Cu Cu Cu Y Cu Cu Cu Cu Cu Y Cu Cu Cu Cu Cu Y Cu Pd S Pd S Pd Pd Pd Pd Pd S Pd S Pd Pd Pd Pd Pd S Pd S Pd Pd Pd Pd Pd S Pd S Pd Pd Pd Pd Pd S Pd S Pd Pd Pd Pd Pd S Pd S Pd Pd Pd Pd Pd S Pd S Pd Pd Pd Pd Pd S Pd S Pd Pd Pd Pd Pd S Pd S Pd Pd Pd Pd Pd S Pd S Pd Pd Pd Pd Pd S Pd S Pd Pd Pd Pd Pd S Pd S Pd Pd Pd Pd", "substrate_atoms": 90, "positions_from_the_learned_potential_A": [[-8.03, -5.0, 7.06], [-6.02, -3.79, 7.75], [-6.02, -1.2, 7.75], [-8.02, -2.5, 8.23], [-8.03, -4.99, 9.78], [-6.02, -2.5, 9.81], [-8.02, -2.5, 11.25], [-6.02, -1.25, 11.94], [-6.02, -3.75, 11.94], [-8.02, -0.0, 12.66], [-8.01, -2.51, 14.11], [-6.0, -5.02, 14.12], [-7.98, -4.99, 15.61], [-5.99, -3.76, 16.24], [-6.02, -1.26, 16.17], [-7.97, -2.55, 17.01], [-7.78, -5.17, 18.71], [-5.92, -2.46, 18.33], [-8.03, -0.0, 7.06], [-6.02, 1.2, 7.75], [-10.03, -6.2, 7.75], [-8.02, 2.5, 8.23], [-8.03, 0.0, 9.78], [-6.02, 2.5, 9.81], [-8.02, 2.5, 11.25], [-10.03, -6.24, 11.94], [-6.02, 1.25, 11.94], [-8.02, 4.99, 12.66], [-8.02, 2.53, 14.09], [-6.04, 0.02, 14.07], [-8.01, -0.01, 15.54], [-6.07, 1.31, 16.2], [-10.01, -6.21, 16.09], [-8.03, 2.66, 16.94], [-8.05, -0.03, 18.58], [-6.07, 2.84, 18.31], [-4.02, -5.0, 7.06], [-2.01, -3.79, 7.75], [-2.01, -1.2, 7.75], [-4.01, -2.5, 8.23], [-4.02, -4.99, 9.78], [-2.01, -2.5, 9.81], [-4.01, -2.5, 11.25], [-2.01, -1.25, 11.94], [-2.01, -3.75, 11.94], [-4.01, -0.0, 12.66], [-4.01, -2.53, 14.09], [-10.04, -0.07, 14.05], [-3.99, -4.99, 15.65], [-1.96, -3.7, 15.98], [-2.06, -1.24, 16.23], [-4.0, -2.54, 16.94], [-3.86, -5.19, 18.85], [-2.0, -2.93, 18.12], [-4.02, -0.0, 7.06], [-2.01, 1.2, 7.75], [-6.02, -6.2, 7.75], [-4.01, 2.5, 8.23], [-4.02, 0.0, 9.78], [-6.02, -7.49, 9.81], [-8.02, -7.49, 11.25], [-6.02, -6.24, 11.94], [-6.02, -8.74, 11.94], [-8.02, -4.99, 12.66], [-8.01, -7.47, 14.07], [-1.98, 0.01, 14.09], [-4.04, -0.01, 15.43], [-2.09, 1.25, 16.21], [-5.96, -6.26, 16.33], [-8.04, -7.38, 16.86], [-4.35, 0.2, 18.26], [-6.14, -7.75, 18.45], [-0.01, -0.0, 7.06], [-10.03, -3.79, 7.75], [-10.03, -1.2, 7.75], [-4.01, -7.49, 8.23], [-0.01, 0.0, 9.78], [-10.03, -2.5, 9.81], [-4.01, -7.49, 11.25], [-10.03, -1.25, 11.94], [-10.03, -3.75, 11.94], [-4.01, -4.99, 12.66], [-4.0, -7.48, 14.14], [-10.03, -4.96, 14.06], [-4.04, -9.96, 15.64], [-9.98, -3.64, 16.09], [-10.02, -1.22, 16.23], [-4.09, -7.67, 17.06], [-0.92, -0.92, 19.63], [-11.03, -4.84, 17.89], [-4.77, -1.1, 33.26], [-6.31, -2.9, 33.21], [-6.28, -5.2, 33.03], [-10.2, -0.84, 32.92], [-8.16, -0.05, 32.17], [-4.57, -3.38, 31.62], [-7.16, -2.6, 31.05], [-5.83, -0.09, 30.76], [-6.21, -5.05, 30.17], [-4.08, -4.43, 29.52], [-8.14, -0.04, 29.28], [-8.26, -2.32, 29.08], [-6.1, -1.79, 28.48], [-2.45, -4.95, 27.84], [-5.1, -4.23, 27.47], [-7.75, -3.5, 27.11], [-8.11, 0.01, 26.42], [-5.92, 0.49, 25.83], [-6.05, -1.79, 25.63], [-6.17, -4.07, 25.44], [-3.97, -3.61, 24.91], [-8.38, -1.62, 24.16], [-6.84, 0.7, 23.72], [-5.65, -5.17, 23.39], [-6.0, -2.01, 22.84], [-8.09, -2.64, 22.14], [-3.7, -3.36, 22.16], [-4.04, -5.59, 21.71], [-10.0, -1.4, 21.08], [-5.71, -3.87, 20.46], [-3.72, -2.11, 19.69], [-5.98, -0.79, 20.36], [-8.78, -2.76, 33.26], [-10.32, -4.56, 33.21], [-6.28, 3.13, 33.03], [-6.19, -7.5, 32.92], [-4.15, -6.71, 32.17], [-8.58, -5.05, 31.62], [-11.17, -4.26, 31.05], [-9.84, -1.76, 30.76], [-6.21, 3.27, 30.17], [-8.09, -6.09, 29.52], [-4.13, -6.7, 29.28], [-4.25, -8.98, 29.08], [-10.11, -3.46, 28.48], [-6.46, -6.62, 27.84], [-9.11, -5.89, 27.47], [-7.75, 4.82, 27.11], [-4.1, -6.65, 26.42], [-9.93, -1.18, 25.83], [-10.06, -3.46, 25.63], [-10.18, -5.74, 25.44], [-8.0, -5.21, 24.82], [-4.37, -8.38, 24.15], [-3.01, -5.99, 23.8], [-5.61, 3.19, 23.36], [-10.05, -3.61, 22.82], [-3.96, -9.49, 22.03], [-7.89, -4.92, 21.84], [-7.99, -7.21, 21.75], [-5.95, -6.62, 20.76], [-10.13, -5.25, 20.21], [-7.93, -2.63, 19.83], [-10.06, -2.43, 18.43], [-4.77, -9.42, 33.26], [-2.3, -1.23, 33.21], [-2.27, -3.53, 33.03], [-6.19, 0.82, 32.92], [-4.15, 1.62, 32.17], [-8.58, 3.27, 31.62], [-3.15, -0.93, 31.05], [-5.83, -8.42, 30.76], [-2.2, -3.39, 30.17], [-8.09, 2.23, 29.52], [-4.13, 1.63, 29.28], [-4.25, -0.66, 29.08], [-2.09, -0.13, 28.48], [-6.46, 1.71, 27.84], [-1.09, -2.56, 27.47], [-3.74, -1.84, 27.11], [-4.1, 1.68, 26.42], [-5.92, -7.84, 25.83], [-2.04, -0.13, 25.63], [-2.16, -2.41, 25.44], [-7.98, 3.08, 24.86], [-4.32, -0.08, 24.17], [-6.97, -7.61, 23.78], [-9.48, 1.26, 23.52], [-1.95, -0.25, 22.86], [-3.93, -1.06, 22.09], [-7.92, 3.09, 21.98], [-7.62, 0.78, 21.52], [-5.77, 1.93, 20.58], [-1.61, -3.65, 20.48], [-4.06, -8.29, 19.89], [-3.05, 0.78, 20.53]], "relaxed_positions_A": [[-8.03, -5.0, 7.06], [-6.02, -3.79, 7.75], [-6.02, -1.2, 7.75], [-8.02, -2.5, 8.23], [-8.03, -4.99, 9.78], [-6.02, -2.5, 9.81], [-8.02, -2.5, 11.25], [-6.02, -1.25, 11.94], [-6.02, -3.75, 11.94], [-8.02, 0.0, 12.66], [-8.01, -2.5, 14.13], [-6.0, -5.02, 14.12], [-7.99, -5.0, 15.63], [-6.01, -3.76, 16.26], [-6.03, -1.25, 16.21], [-7.98, -2.54, 17.0], [-7.78, -5.17, 18.74], [-5.98, -2.47, 18.37], [-8.03, -0.0, 7.06], [-6.02, 1.2, 7.75], [-10.03, -6.2, 7.75], [-8.02, 2.5, 8.23], [-8.03, 0.0, 9.78], [-6.02, 2.5, 9.81], [-8.02, 2.5, 11.25], [-10.03, -6.24, 11.94], [-6.02, 1.25, 11.94], [-8.02, 4.99, 12.66], [-8.04, 2.51, 14.1], [-6.04, 0.02, 14.09], [-8.02, -0.01, 15.59], [-6.07, 1.31, 16.23], [-10.03, -6.23, 16.08], [-8.05, 2.66, 16.95], [-8.06, -0.05, 18.64], [-6.08, 2.85, 18.3], [-4.02, -5.0, 7.06], [-2.01, -3.79, 7.75], [-2.01, -1.2, 7.75], [-4.01, -2.5, 8.23], [-4.02, -4.99, 9.78], [-2.01, -2.5, 9.81], [-4.01, -2.5, 11.25], [-2.01, -1.25, 11.94], [-2.01, -3.75, 11.94], [-4.01, 0.0, 12.66], [-4.03, -2.52, 14.11], [-10.03, -0.06, 14.08], [-4.0, -4.99, 15.67], [-1.98, -3.71, 16.02], [-2.07, -1.24, 16.25], [-4.02, -2.53, 16.97], [-3.91, -5.22, 18.83], [-2.01, -2.93, 18.16], [-4.02, -0.0, 7.06], [-2.01, 1.2, 7.75], [-6.02, -6.2, 7.75], [-4.01, 2.5, 8.23], [-4.02, 0.0, 9.78], [-6.02, -7.49, 9.81], [-8.02, -7.49, 11.25], [-6.02, -6.24, 11.94], [-6.02, -8.74, 11.94], [-8.02, -4.99, 12.66], [-8.03, -7.48, 14.07], [-2.0, 0.0, 14.09], [-4.05, 0.0, 15.48], [-2.1, 1.26, 16.2], [-5.97, -6.24, 16.34], [-8.06, -7.39, 16.87], [-4.35, 0.2, 18.32], [-6.14, -7.68, 18.43], [-0.01, -0.0, 7.06], [-10.03, -3.79, 7.75], [-10.03, -1.2, 7.75], [-4.01, -7.49, 8.23], [-0.01, 0.0, 9.78], [-10.03, -2.5, 9.81], [-4.01, -7.49, 11.25], [-10.03, -1.25, 11.94], [-10.03, -3.75, 11.94], [-4.01, -4.99, 12.66], [-4.02, -7.47, 14.14], [-10.03, -4.96, 14.06], [-4.06, -9.96, 15.62], [-9.99, -3.67, 16.09], [-10.03, -1.23, 16.27], [-4.1, -7.68, 17.03], [-0.9, -0.99, 19.74], [-11.14, -4.9, 17.87], [-4.72, -1.07, 33.31], [-6.27, -2.87, 33.26], [-6.24, -5.17, 33.07], [-10.16, -0.81, 32.97], [-8.12, -0.02, 32.21], [-4.53, -3.36, 31.67], [-7.12, -2.57, 31.09], [-5.79, -0.06, 30.8], [-6.17, -5.02, 30.21], [-4.04, -4.4, 29.57], [-8.1, -0.01, 29.32], [-8.22, -2.29, 29.12], [-6.06, -1.76, 28.53], [-2.41, -4.92, 27.88], [-5.06, -4.2, 27.51], [-7.71, -3.47, 27.15], [-8.07, 0.04, 26.46], [-5.88, 0.52, 25.87], [-6.01, -1.76, 25.68], [-6.13, -4.04, 25.48], [-3.94, -3.58, 24.91], [-8.34, -1.58, 24.19], [-6.84, 0.7, 23.77], [-5.63, -5.18, 23.43], [-5.9, -1.91, 22.93], [-7.93, -2.7, 22.23], [-3.69, -3.29, 22.18], [-4.04, -5.53, 21.77], [-10.16, -1.44, 20.87], [-5.74, -3.88, 20.51], [-3.76, -2.17, 19.7], [-5.98, -0.8, 20.41], [-8.73, -2.73, 33.31], [-10.28, -4.53, 33.26], [-6.24, 3.16, 33.07], [-6.15, -7.47, 32.97], [-4.11, -6.68, 32.21], [-8.54, -5.02, 31.67], [-11.13, -4.23, 31.09], [-9.8, -1.73, 30.8], [-6.17, 3.3, 30.21], [-8.05, -6.06, 29.57], [-4.09, -6.67, 29.32], [-4.21, -8.95, 29.12], [-10.07, -3.43, 28.53], [-6.42, -6.59, 27.88], [-9.07, -5.86, 27.51], [-7.71, 4.85, 27.15], [-4.06, -6.62, 26.46], [-9.89, -1.15, 25.87], [-10.02, -3.43, 25.68], [-10.14, -5.71, 25.48], [-7.97, -5.2, 24.89], [-4.32, -8.33, 24.16], [-2.98, -5.95, 23.83], [-5.57, 3.13, 23.44], [-10.0, -3.47, 22.81], [-3.85, -9.52, 22.08], [-7.91, -4.98, 21.95], [-8.01, -7.25, 21.79], [-5.94, -6.59, 20.81], [-10.12, -5.22, 20.18], [-7.98, -2.63, 19.93], [-10.06, -2.58, 18.4], [-4.72, -9.39, 33.31], [-2.26, -1.2, 33.26], [-2.23, -3.5, 33.07], [-6.15, 0.85, 32.97], [-4.11, 1.65, 32.21], [-8.54, 3.3, 31.67], [-3.11, -0.9, 31.09], [-5.79, -8.39, 30.8], [-2.16, -3.36, 30.21], [-8.05, 2.26, 29.57], [-4.09, 1.66, 29.32], [-4.21, -0.63, 29.12], [-2.05, -0.1, 28.53], [-6.42, 1.74, 27.88], [-1.05, -2.53, 27.51], [-3.7, -1.81, 27.15], [-4.06, 1.71, 26.46], [-5.88, -7.81, 25.87], [-2.0, -0.1, 25.68], [-2.12, -2.38, 25.48], [-7.94, 3.07, 24.93], [-4.27, 0.04, 24.17], [-6.92, -7.57, 23.79], [-9.46, 1.28, 23.58], [-1.87, -0.2, 22.9], [-3.85, -0.98, 22.08], [-7.88, 3.07, 22.08], [-7.59, 0.77, 21.56], [-5.79, 1.93, 20.55], [-1.61, -3.69, 20.52], [-4.14, -8.32, 19.85], [-2.92, 0.84, 20.49]], "largest_force_eV_per_A": 0.024}, "notes_on_the_results": {"warnings": ["The joined cell has rearranged, moving an atom of Cu in YCu₅ by 2.7 Å and an atom of Pd in Pd₃S by 2.1 Å, and another search could end elsewhere.", "The crystals have begun to react or mix, and the values include that. These atoms have lost at least half of their shortest bonds to their own crystal, and are bonded to the other: 1 Y of YCu₅ (from Cu to Pd).", "Alone, the slab of Pd₃S has rearranged, moving an atom of Pd by 1.9 Å. Its bare levels are that slab's, and the work is measured against it."]}, "run_times": ["structure search with the learned potential PET-MAD and D3 (186 atoms): 593 s on 16 vCPUs (AMD EPYC).", "r²SCAN+rVV10 relaxation of a slab in our DFT code, 7 runs (90 to 186 atoms): 171 to 1,129 s each on 16 vCPUs (AMD EPYC, Intel Xeon).", "r²SCAN+rVV10 single point of a slab in our DFT code, 3 runs (186 atoms): 379 to 666 s each on 60 vCPUs (Intel Xeon).", "r²SCAN+rVV10 single point of a slab in our DFT code, 4 runs (90 to 96 atoms): 130 to 428 s each on 16 vCPUs (AMD EPYC, Intel Xeon)."]}